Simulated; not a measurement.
{"formula": "AgSnSbSe3", "space_group": "P2_1/m", "property": "band gap under pressure", "method": {"name": "r²SCAN+rVV10, from cells of slightly less and more volume with the shape and atoms relaxed, at 0 K", "program": "dft", "known_error": "In our tests of r²SCAN on nine mostly stiff crystals without moments, the gap's dE/d ln V was on average 1.0 eV from the measured one and its dE/dP 7 meV per GPa, though a soft crystal's error per GPa can be many times that."}, "notes": ["The slopes leave out spin–orbit coupling, which can change them.", "The remaining notes are on the crystal's structure and ground state.", "r²SCAN+rVV10 puts Cu's and Ag's filled d levels too high, so such a compound's gap is typically 0.6 to 1.1 eV too narrow, and can close."], "caution": "Some of these results are doubtful; see the notes after them.", "values": {"gap_slope_with_pressure_meV_per_GPa": -68.5, "gap_slope_with_log_volume_eV": 1.53, "least_direct_gap_slope_with_log_volume_eV": 0.09, "hydrostatic_bulk_modulus_GPa": 22.4}, "structure": {"cell": {"a": 8.505, "b": 4.016, "c": 9.248, "beta": 100.44}, "sites": [["Ag", "2e", 0.0747, 0.25, 0.0951], ["Sn", "2e", 0.2102, 0.25, 0.7746], ["Sb", "2e", 0.6836, 0.25, 0.6278], ["Se", "2e", 0.1001, 0.25, 0.3839], ["Se", "2e", 0.5785, 0.25, 0.3384], ["Se", "2e", 0.74, 0.25, -0.0028]], "relaxed_in": "r²SCAN+rVV10", "starting_structure": "a calculated one from the Alexandria database"}, "ground_state": {"method": "r²SCAN+rVV10", "program": "dft", "energy_above_hull_meV_per_atom": 73, "band_gap_eV": 0.67, "band_gap_with_spin_orbit_eV": 0.64, "magnetic_order": "none"}, "notes_on_the_results": {"notes": ["With 2% less and more volume (steps of 0.02 in ln V), and the shape and atoms relaxed, the pressure changes by +0.51 and −0.39 GPa, which is a bulk modulus of 22.4 GPa. Each 1% of volume changes a by 0.78%, b by −0.06% and c by 0.15%, and the angles too.", "The r²SCAN+rVV10 gap changes by −28 meV when squeezed and by +34 meV when stretched, so dE/d ln V is 1.53 eV and dE/dP is −68.5 meV per GPa.", "The least direct gap changes by 0 meV when squeezed and by +4 meV when stretched, so its dE/d ln V is 0.09 eV and its dE/dP is −4.1 meV per GPa. The two sides differ, so that slope is rough.", "A slope of under 1 eV in the volume is within the method's error, so even its sign is unsure."]}, "run_times": {"this_property": ["r²SCAN+rVV10 relaxation in a fixed cell, 7 runs (12 atoms, 120 k-points): from 14 s (4 steps) to 58 s (6 steps) on 16 vCPUs, summing to 3.5 min.", "r²SCAN+rVV10 single point with band energies, 3 runs (12 atoms, bands at 50 k-points): from 12 s to 18 s (both of those: 72 k-points) on 16 vCPUs (Intel Xeon), summing to 43 s.", "Together these used 67 vCPU-minutes."]}}